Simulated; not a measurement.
{"formula": "MnGaIrO6", "space_group": "C2/c", "property": "Mössbauer parameters", "of": {"nucleus": "193Ir"}, "method": {"name": "r²SCAN", "program": "dft", "known_error": "These runs use the DFT code's usual PAW data, as the ground state did."}, "notes": ["The hyperfine field rests on the calculated magnetic order, leaves out its orbital and dipolar parts, which can be as large, and isn't given as a value. It has hardly been tested at this nucleus, and may be several times off.", "Spin–orbit coupling is left out, which can move the gradients at and beside Ir. In our tests it moved some heavy elements' by next to nothing, and Bi's in Bi₂Se₃ by over half.", "The gradients are those of the magnetic state, whose order, uneven filling of the orbitals or slight distortion can give a site a gradient or an asymmetry that the structure's symmetry forbids.", "The gradient at Ir depends on how its open d shell is filled, which spin–orbit coupling, left out here, can change. In our tests on four salts of Fe with nearly degenerate d orbitals, the splittings were mostly 1.6 to 3 times too large.", "Where the asymmetry is near 1, the signs and Vzz's axis say little.", "The remaining notes are on the crystal's structure and ground state.", "The ground state's band edges weren't searched for again with spin–orbit coupling, so its gap with that may be too wide. The ground state's two gaps alone don't show whether spin–orbit coupling has inverted the bands.", "The magnetic orders were compared without spin–orbit coupling, which is strong on Ir, and can change which is lowest.", "r²SCAN+U can choose the wrong magnetic order, or give one to a crystal that really has none.", "With a U, an order of the d orbitals can distort a crystal far more than it really does."], "caution": "The crystal's structure or ground state is in some doubt; see the notes after the results.", "structure": {"cell": {"a": 5.106, "b": 8.469, "c": 8.593, "beta": 93.52}, "sites": [["Mn", "4a", 0, 0, 0], ["Ga", "4e", 0, 0.3276, 0.25], ["Ir", "4e", 0, 0.6636, 0.25], ["O", "8f", 0.1385, 0.497, 0.6272], ["O", "8f", 0.1604, 0.1696, 0.6306], ["O", "8f", 0.1647, 0.1673, 0.1265]], "relaxed_in": "r²SCAN+U (U = 1.7 eV on Mn)", "starting_structure": "a calculated one from the Alexandria database"}, "values": {"sites": {"Ir": {"isomer_shift_mm_per_s": 0.48, "quadrupole_splitting_mm_per_s": 1.88, "Vzz_1e21_V_per_m2": 11.0, "asymmetry": 0.84, "Vzz_axis": "at 71° to its shortest bond (to O)", "contact_hyperfine_field_T": null}}}, "ground_state": {"method": "r²SCAN+U", "program": "dft", "energy_above_hull_meV_per_atom": 135, "magnetic_order": "antiferromagnetic"}, "notes_on_the_results": {"notes": ["The parameters are for atoms at rest. Velocities are for the γ ray of 73 keV. They are calculated without the U, on the structure and in the magnetic order that r²SCAN+U gave. The splitting has the sign of eQVzz, for the ground level's tabulated quadrupole moment Q of +751 mb (Stone, IAEA, INDC(NDS)-0833, 2021).", "At Ir the calculation gives a contact hyperfine field of size 68.4 T.", "By Löwdin's projections in the DFT code, Ir's d orbitals hold 6.66 electrons, and dxy + dx²−y² − (dxz + dyz)/2 − dz² is −0.04, with z along the axis of Vzz. These counts move charge from anions to cations, so they compare only between sites with like neighbours, and to about 0.03 electron. A positive imbalance makes Vzz more positive, but uneven p orbitals, which aren't counted, often outweigh it.", "The isomer shift is against Ir metal, from the density at the nucleus by a straight line that is fitted to the measured shifts of 7 sites. So few sites make the known error itself unsure, and five of them are complex ions, which we calculated in salts of our own choice.", "The remaining notes are on the crystal's structure and ground state.", "The crystal's relaxation began in space group P-31c with 18 atoms in the primitive cell, and didn't keep that symmetry.", "Against the structure on which the magnetic orders were first compared, the lowest one's relaxation strains the crystal by up to 5.6% and shifts atoms by up to 0.13 Å.", "The electrons with a U may settle in several states, and this is the lowest that a search found in this cell.", "The crystal has moments on Ir, which has no U, and in our tests on such compounds so narrow a gap in r²SCAN+U was typically a seventh of HSE06's."]}, "run_times": {"this_property": ["r²SCAN single point with electric field gradients (36 atoms, 270 k-points, spin-polarised): 90 s on 16 vCPUs (Intel Xeon).", "r²SCAN single point with electric field gradients on a coarser k-mesh as a check (36 atoms, 144 k-points, spin-polarised): 37 s on 16 vCPUs (Intel Xeon).", "r²SCAN single point, 3 runs (36 atoms, spin-polarised): from 26 s (24 k-points) to 3.1 min (224 k-points) on 16 vCPUs (AMD EPYC), summing to 6.3 min.", "Together these used 2.3 vCPU-hours."]}}